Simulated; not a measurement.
{"formula": "BaS3", "space_group": "P2_12_12", "property": "dielectric response", "method": {"name": "r²SCAN perturbation theory for the field, and r²SCAN+rVV10 finite displacements for the vibrations, at 0 K", "program": "dft", "known_error": "In our tests against measurements, in r²SCAN, electronic permittivities of main-group and closed-shell compounds were typically 4% too high (65 crystals), and static ones under 20 were 4% off (85, mostly measured at room temperature)."}, "notes": ["In our tests on crystals that have gaps under 1.5 eV and no Pb or Bi, the electronic permittivity was up to 40% off.", "The indices and the reflectance, at normal incidence, hold well below the gap and above the vibrations, and the polarisability is by Clausius and Mossotti's relation. A single permittivity is a mean over directions, and the single index and the reflectance follow from the mean electronic permittivity. The principal indices are listed lowest first, and the birefringence is their spread.", "Tensors have x along a and y in the plane of a and b, and a Born tensor is that of the atom at its site's listed position, with a row for each direction of the field. An element's sites are numbered in the structure's order.", "The listed frequencies are harmonic, at Γ and transverse, with each degenerate set given once. Stability away from Γ wasn't calculated.", "The static permittivity is for a cell that keeps its shape, so it leaves out any part from a piezoelectric strain.", "The remaining notes are on the crystal's structure and ground state.", "A real form can lie above another if it is made at high pressure or temperature. DFT can also misrank two forms, as r²SCAN puts rutile above anatase, and hcp Co above bcc.", "The gap in r²SCAN+rVV10 is typically 20 to 30% too narrow, by our tests."], "caution": "Some of these results are doubtful; see the notes after them.", "values": {"static_permittivity": 11.5, "electronic_permittivity": 5.59, "ionic_permittivity": 5.91, "refractive_index": 2.36, "principal_refractive_indices": [2.028, 2.512, 2.519], "birefringence": 0.491, "reflectance_below_the_gap": 0.164, "electronic_polarisability_Å3_per_formula_unit": 15.3, "static_permittivity_tensor": [[9.29, 0, 0], [0, 13.1, 0], [0, 0, 12.1]], "electronic_permittivity_tensor": [[4.11, 0, 0], [0, 6.31, 0], [0, 0, 6.35]], "born_charges_e": [{"site": "Ba1", "mean": 2.78, "tensor": [[2.96, 0.35, 0], [0.15, 2.61, 0], [0, 0, 2.76]]}, {"site": "Ba2", "mean": 2.81, "tensor": [[3.08, -0.07, 0], [0.03, 2.8, 0], [0, 0, 2.56]]}, {"site": "S1", "mean": -0.24, "tensor": [[-0.36, -0.02, 0.1], [0.14, -0.52, 0.5], [0.16, 0.28, 0.15]]}, {"site": "S2", "mean": -1.27, "tensor": [[-1.38, -0.13, 0.01], [0.07, -0.54, 0.07], [0.08, -0.03, -1.88]]}, {"site": "S3", "mean": -1.28, "tensor": [[-1.28, 0.07, 0.02], [-0.08, -1.64, -0.39], [-0.23, 0.14, -0.93]]}], "infrared_active_frequencies_cm-1": [46, 55, 60, 65, 73, 80, 83, 89, 92, 102, 102, 103, 104, 129, 135, 139, 141, 147, 163, 169, 182, 186, 187, 193, 195, 251, 254, 260, 445, 453, 453, 456, 459, 461], "permittivity_that_each_adds": [0.34, 0.03, 0.23, 0.01, 0.02, 1.27, 0.77, 0.41, 0.21, 0.49, 0.44, 0.04, 0.09, 0.28, 0.0, 0.06, 0.12, 0.09, 0.03, 0.47, 0.0, 0.0, 0.17, 0.06, 0.11, 0.06, 0.0, 0.09, 0.0, 0.0, 0.0, 0.01, 0.0, 0.01], "other_optical_frequencies_cm-1": [39, 64, 73, 91, 100, 160, 169, 188, 250, 446, 459], "highest_polar_longitudinal_frequency_cm-1": 463}, "structure": {"cell": {"a": 8.424, "b": 9.987, "c": 5.043}, "sites": [["Ba", "2a", 0, 0, 0.0142], ["Ba", "2b", 0, 0.5, 0.9727], ["S", "4c", 0.1861, 0.2092, 0.5925], ["S", "4c", 0.2447, 0.0076, 0.5308], ["S", "4c", 0.2499, 0.2491, 0.9857]], "relaxed_in": "r²SCAN+rVV10", "starting_structure": "a calculated one from the Materials Project"}, "ground_state": {"method": "r²SCAN+rVV10", "program": "dft", "energy_above_hull_meV_per_atom": 59, "magnetic_order": "none"}, "notes_on_the_results": {"notes": ["The least direct gap is only 1.33 eV in r²SCAN+rVV10, whose gaps are usually too narrow, so the electronic permittivity and the figures that grow with it may be too large. In our tests r²SCAN's ε∞ was 7% above measurement in GaAs, but 29% in Cu₂O, whose band edge has d states.", "Of the 5.91 that the ions add to the mean permittivity, 1.27 comes from the vibration at 80 cm⁻¹ (kinetic energy 69% S and 31% Ba), 0.77 from that at 83 cm⁻¹ (73% S and 27% Ba) and 0.49 from that at 102 cm⁻¹ (86% S and 14% Ba). The lowest vibration that adds 0.1 or more is at 46 cm⁻¹ (73% Ba and 27% S), and adds 0.34. The polar vibrations' mean frequency, weighted by what each adds and taken over inverse squares, is 87 cm⁻¹.", "The lowest optical vibration's kinetic energy is 84% Ba and 16% S, and the highest one's 100% S.", "The remaining notes are on the crystal's structure and ground state.", "The crystal lies 59 meV per atom above another structure of this formula, one from the Materials Project in space group P-42_1m."]}, "run_times": {"this_property": ["r²SCAN+rVV10 finite-difference Γ-point phonons with their ground state (16 atoms, 48 k-points): 1.9 min on 16 vCPUs (AMD EPYC).", "r²SCAN DFPT permittivity and Born charges with their ground state (16 atoms, 48 k-points, further k-points of its own for the field's response): 50 s on 16 vCPUs (AMD EPYC).", "Together these used 45 vCPU-minutes."]}}